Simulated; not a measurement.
{"series": "A molecule breaks one of a surface atom's bonds (the etchant: HF; the proton's relay: none; the surface: Si₀.₅Ge₀.₅(100)-(2×1), with one F on each dimer atom; the site: 1; the atom's end groups at first: F; the kind of bond: one to the solid; the earlier steps' gas: F₂)", "what_changes": "the number of earlier steps on that atom, and where an atom has unlike bonds the one that breaks", "about": "These values are gathered from the members' own records, and the series may have further members that aren't given here. A pair of members is compared in the methods that have both. The methods disagree on it if two put it in opposite orders, each by more than any stated margin, and it's otherwise too close to tell if one is within that margin. Signs are counted likewise. A percentage is null where the mean size is within the margin. Agreement between methods doesn't show that they're right.", "quantities": [{"quantity": "the barrier from the lowest earlier minimum on the surface to the saddle, in eV", "methods_and_checks": [{"for": ["0, (*Ge)₂(*SiF)GeF, bond to *Ge (a back bond)", "0, (*Ge)₂(*SiF)GeF, bond to *SiF (a dimer bond)", "2, (*Ge)GeF₃, bond to *Ge (a back bond)"], "about": "Plane-wave PAW DFT on slabs in the DFT code, with no zero-point terms. A learned potential proposed the structures, r²SCAN+rVV10 converged them, and any other method is a single point on those. Where 17 saddles from the same search were set against experiments, mostly for small molecules on silicon and metals, r²SCAN+rVV10's energy from the gas was off by 0.38 eV on average (70% of their mean size), and too low in 16. Against seven measured activation energies of eliminations from silanes, halodisilanes and germanes in the gas, r²SCAN+rVV10 with zero-point terms was off by 0.18 eV on average (8%), and missed our mark on the changes between like reactions (0.28 eV off, or about 100% of their mean size). On those molecules ωB97M-V (7%) and CCSD(T) (5%) met our marks. The highest step of one atom's removal didn't predict the measured activation energies of eight whole etches of Si and SiO₂, and missed our mark. Three of those, all by halogens or their atoms, had a stage for which no path to a stable product was found, and the other five were off by 0.8 eV on average (about 80%). RPBE has no dispersion term, so can put a state that dispersion binds, as it does a large adsorbed molecule, far too high. The methods' agreement is therefore also counted without it."}, {"for": ["1, (*Ge)₂GeF₂, bond to *Ge (a back bond)"], "about": "Plane-wave PAW DFT on slabs in the DFT code, with no zero-point terms. A learned potential proposed the structures, r²SCAN+rVV10 converged them, and any other method is a single point on those. Where 17 saddles from the same search were set against experiments, mostly for small molecules on silicon and metals, r²SCAN+rVV10's energy from the gas was off by 0.38 eV on average (70% of their mean size), and too low in 16. Against seven measured activation energies of eliminations from silanes, halodisilanes and germanes in the gas, r²SCAN+rVV10 with zero-point terms was off by 0.18 eV on average (8%), and missed our mark on the changes between like reactions (0.28 eV off, or about 100% of their mean size). On those molecules ωB97M-V (7%) and CCSD(T) (5%) met our marks. The highest step of one atom's removal didn't predict the measured activation energies of eight whole etches of Si and SiO₂, and missed our mark. Three of those, all by halogens or their atoms, had a stage for which no path to a stable product was found, and the other five were off by 0.8 eV on average (about 80%). RPBE has no dispersion term, so can put a state that dispersion binds, as it does a large adsorbed molecule, far too high. The methods' agreement is therefore also counted without it. A value “on a cluster” is a hybrid's on the slab, corrected to the named method on a cluster that is cut from it, and so isn't independent of that hybrid's."}], "members": [{"member": "0, (*Ge)₂(*SiF)GeF, bond to *Ge (a back bond)", "note": "Its own record lists a doubt.", "r²SCAN+rVV10": 1.69, "HSE06-D3(BJ)": 1.84, "rev-vdW-DF2": 1.61, "RPBE": 1.63, "ωB97M-V": 1.9}, {"member": "0, (*Ge)₂(*SiF)GeF, bond to *SiF (a dimer bond)", "note": "Its own record lists a doubt.", "r²SCAN+rVV10": 1.69, "HSE06-D3(BJ)": 1.72, "rev-vdW-DF2": 1.54, "RPBE": 1.56, "ωB97M-V": 1.85}, {"member": "1, (*Ge)₂GeF₂, bond to *Ge (a back bond)", "note": "Its own record lists a doubt.", "r²SCAN+rVV10": 1.85, "CCSD(T) on a cluster": 2.23, "HSE06-D3(BJ)": 1.98, "rev-vdW-DF2": 1.76, "RPBE": 1.63, "ωB97M-V": 2.12}, {"member": "2, (*Ge)GeF₃, bond to *Ge (a back bond)", "note": "Its own record lists a doubt. Earlier steps left its group in a pit, and the value includes the relief of any strain there.", "r²SCAN+rVV10": 1.94, "HSE06-D3(BJ)": 2.09, "rev-vdW-DF2": 1.97, "RPBE": 2.02, "ωB97M-V": 2.22}], "agreement": {"margin": 0.03, "all methods but RPBE and CCSD(T) on a cluster": {"on_each_member's_sign": {"agree": 4, "disagree": 0}, "on_each_pair's_order": {"agree": 5, "disagree": 0, "too_close_to_tell": 1}}, "all methods": {"on_each_member's_sign": {"agree": 4, "disagree": 0}, "on_each_pair's_order": {"agree": 4, "disagree": 0, "too_close_to_tell": 2}}, "HSE06-D3(BJ) against r²SCAN+rVV10": {"on_each_member's_sign": {"agree": 4, "disagree": 0}, "on_each_pair's_order": {"agree": 5, "disagree": 0, "too_close_to_tell": 1}, "mean_difference": 0.115, "mean_absolute_difference_as_percent_of_the_mean_size": 6.4, "mean_absolute_difference_in_changes_between_members_as_percent_of_their_mean_size": 41.8}, "rev-vdW-DF2 against r²SCAN+rVV10": {"on_each_member's_sign": {"agree": 4, "disagree": 0}, "on_each_pair's_order": {"agree": 5, "disagree": 0, "too_close_to_tell": 1}, "mean_difference": -0.0725, "mean_absolute_difference_as_percent_of_the_mean_size": 4.9, "mean_absolute_difference_in_changes_between_members_as_percent_of_their_mean_size": 60.4}, "ωB97M-V against r²SCAN+rVV10": {"on_each_member's_sign": {"agree": 4, "disagree": 0}, "on_each_pair's_order": {"agree": 5, "disagree": 0, "too_close_to_tell": 1}, "mean_difference": 0.23, "mean_absolute_difference_as_percent_of_the_mean_size": 12.8, "mean_absolute_difference_in_changes_between_members_as_percent_of_their_mean_size": 46.2}, "RPBE against r²SCAN+rVV10": {"on_each_member's_sign": {"agree": 4, "disagree": 0}, "on_each_pair's_order": {"agree": 4, "disagree": 0, "too_close_to_tell": 2}, "mean_difference": -0.0825, "mean_absolute_difference_as_percent_of_the_mean_size": 6.8, "mean_absolute_difference_in_changes_between_members_as_percent_of_their_mean_size": 106.6}}}, {"quantity": "the largest rise on the whole way from the reactants to the products, any desorption included, in eV", "methods_and_checks": [{"for": ["0, (*Ge)₂(*SiF)GeF, bond to *Ge (a back bond)", "0, (*Ge)₂(*SiF)GeF, bond to *SiF (a dimer bond)", "2, (*Ge)GeF₃, bond to *Ge (a back bond)"], "about": "Plane-wave PAW DFT on slabs in the DFT code, with no zero-point terms. A learned potential proposed the structures, r²SCAN+rVV10 converged them, and any other method is a single point on those. Where 17 saddles from the same search were set against experiments, mostly for small molecules on silicon and metals, r²SCAN+rVV10's energy from the gas was off by 0.38 eV on average (70% of their mean size), and too low in 16. Against seven measured activation energies of eliminations from silanes, halodisilanes and germanes in the gas, r²SCAN+rVV10 with zero-point terms was off by 0.18 eV on average (8%), and missed our mark on the changes between like reactions (0.28 eV off, or about 100% of their mean size). On those molecules ωB97M-V (7%) and CCSD(T) (5%) met our marks. The highest step of one atom's removal didn't predict the measured activation energies of eight whole etches of Si and SiO₂, and missed our mark. Three of those, all by halogens or their atoms, had a stage for which no path to a stable product was found, and the other five were off by 0.8 eV on average (about 80%). RPBE has no dispersion term, so can put a state that dispersion binds, as it does a large adsorbed molecule, far too high. The methods' agreement is therefore also counted without it."}, {"for": ["1, (*Ge)₂GeF₂, bond to *Ge (a back bond)"], "about": "Plane-wave PAW DFT on slabs in the DFT code, with no zero-point terms. A learned potential proposed the structures, r²SCAN+rVV10 converged them, and any other method is a single point on those. Where 17 saddles from the same search were set against experiments, mostly for small molecules on silicon and metals, r²SCAN+rVV10's energy from the gas was off by 0.38 eV on average (70% of their mean size), and too low in 16. Against seven measured activation energies of eliminations from silanes, halodisilanes and germanes in the gas, r²SCAN+rVV10 with zero-point terms was off by 0.18 eV on average (8%), and missed our mark on the changes between like reactions (0.28 eV off, or about 100% of their mean size). On those molecules ωB97M-V (7%) and CCSD(T) (5%) met our marks. The highest step of one atom's removal didn't predict the measured activation energies of eight whole etches of Si and SiO₂, and missed our mark. Three of those, all by halogens or their atoms, had a stage for which no path to a stable product was found, and the other five were off by 0.8 eV on average (about 80%). RPBE has no dispersion term, so can put a state that dispersion binds, as it does a large adsorbed molecule, far too high. The methods' agreement is therefore also counted without it. A value “on a cluster” is a hybrid's on the slab, corrected to the named method on a cluster that is cut from it, and so isn't independent of that hybrid's."}], "members": [{"member": "0, (*Ge)₂(*SiF)GeF, bond to *Ge (a back bond)", "note": "Its own record lists a doubt.", "r²SCAN+rVV10": 1.69, "HSE06-D3(BJ)": 1.84, "rev-vdW-DF2": 1.61, "RPBE": 1.63, "ωB97M-V": 1.9}, {"member": "0, (*Ge)₂(*SiF)GeF, bond to *SiF (a dimer bond)", "note": "Its own record lists a doubt.", "r²SCAN+rVV10": 1.69, "HSE06-D3(BJ)": 1.72, "rev-vdW-DF2": 1.54, "RPBE": 1.56, "ωB97M-V": 1.85}, {"member": "1, (*Ge)₂GeF₂, bond to *Ge (a back bond)", "note": "Its own record lists a doubt.", "r²SCAN+rVV10": 1.85, "CCSD(T) on a cluster": 2.23, "HSE06-D3(BJ)": 1.98, "rev-vdW-DF2": 1.76, "RPBE": 1.63, "ωB97M-V": 2.12}, {"member": "2, (*Ge)GeF₃, bond to *Ge (a back bond)", "note": "Its own record lists a doubt. Earlier steps left its group in a pit, and the value includes the relief of any strain there.", "r²SCAN+rVV10": 1.94, "HSE06-D3(BJ)": 2.09, "rev-vdW-DF2": 1.97, "RPBE": 2.02, "ωB97M-V": 2.22}], "agreement": {"margin": 0.03, "all methods but RPBE and CCSD(T) on a cluster": {"on_each_member's_sign": {"agree": 4, "disagree": 0}, "on_each_pair's_order": {"agree": 5, "disagree": 0, "too_close_to_tell": 1}}, "all methods": {"on_each_member's_sign": {"agree": 4, "disagree": 0}, "on_each_pair's_order": {"agree": 4, "disagree": 0, "too_close_to_tell": 2}}, "HSE06-D3(BJ) against r²SCAN+rVV10": {"on_each_member's_sign": {"agree": 4, "disagree": 0}, "on_each_pair's_order": {"agree": 5, "disagree": 0, "too_close_to_tell": 1}, "mean_difference": 0.115, "mean_absolute_difference_as_percent_of_the_mean_size": 6.4, "mean_absolute_difference_in_changes_between_members_as_percent_of_their_mean_size": 41.8}, "rev-vdW-DF2 against r²SCAN+rVV10": {"on_each_member's_sign": {"agree": 4, "disagree": 0}, "on_each_pair's_order": {"agree": 5, "disagree": 0, "too_close_to_tell": 1}, "mean_difference": -0.0725, "mean_absolute_difference_as_percent_of_the_mean_size": 4.9, "mean_absolute_difference_in_changes_between_members_as_percent_of_their_mean_size": 60.4}, "ωB97M-V against r²SCAN+rVV10": {"on_each_member's_sign": {"agree": 4, "disagree": 0}, "on_each_pair's_order": {"agree": 5, "disagree": 0, "too_close_to_tell": 1}, "mean_difference": 0.23, "mean_absolute_difference_as_percent_of_the_mean_size": 12.8, "mean_absolute_difference_in_changes_between_members_as_percent_of_their_mean_size": 46.2}, "RPBE against r²SCAN+rVV10": {"on_each_member's_sign": {"agree": 4, "disagree": 0}, "on_each_pair's_order": {"agree": 4, "disagree": 0, "too_close_to_tell": 2}, "mean_difference": -0.0825, "mean_absolute_difference_as_percent_of_the_mean_size": 6.8, "mean_absolute_difference_in_changes_between_members_as_percent_of_their_mean_size": 106.6}}}, {"quantity": "the saddle's energy from the gas, in eV", "methods_and_checks": [{"for": ["0, (*Ge)₂(*SiF)GeF, bond to *Ge (a back bond)", "0, (*Ge)₂(*SiF)GeF, bond to *SiF (a dimer bond)", "2, (*Ge)GeF₃, bond to *Ge (a back bond)"], "about": "Plane-wave PAW DFT on slabs in the DFT code, with no zero-point terms. A learned potential proposed the structures, r²SCAN+rVV10 converged them, and any other method is a single point on those. Where 17 saddles from the same search were set against experiments, mostly for small molecules on silicon and metals, r²SCAN+rVV10's energy from the gas was off by 0.38 eV on average (70% of their mean size), and too low in 16. Against seven measured activation energies of eliminations from silanes, halodisilanes and germanes in the gas, r²SCAN+rVV10 with zero-point terms was off by 0.18 eV on average (8%), and missed our mark on the changes between like reactions (0.28 eV off, or about 100% of their mean size). On those molecules ωB97M-V (7%) and CCSD(T) (5%) met our marks. The highest step of one atom's removal didn't predict the measured activation energies of eight whole etches of Si and SiO₂, and missed our mark. Three of those, all by halogens or their atoms, had a stage for which no path to a stable product was found, and the other five were off by 0.8 eV on average (about 80%). RPBE has no dispersion term, so can put a state that dispersion binds, as it does a large adsorbed molecule, far too high. The methods' agreement is therefore also counted without it."}, {"for": ["1, (*Ge)₂GeF₂, bond to *Ge (a back bond)"], "about": "Plane-wave PAW DFT on slabs in the DFT code, with no zero-point terms. A learned potential proposed the structures, r²SCAN+rVV10 converged them, and any other method is a single point on those. Where 17 saddles from the same search were set against experiments, mostly for small molecules on silicon and metals, r²SCAN+rVV10's energy from the gas was off by 0.38 eV on average (70% of their mean size), and too low in 16. Against seven measured activation energies of eliminations from silanes, halodisilanes and germanes in the gas, r²SCAN+rVV10 with zero-point terms was off by 0.18 eV on average (8%), and missed our mark on the changes between like reactions (0.28 eV off, or about 100% of their mean size). On those molecules ωB97M-V (7%) and CCSD(T) (5%) met our marks. The highest step of one atom's removal didn't predict the measured activation energies of eight whole etches of Si and SiO₂, and missed our mark. Three of those, all by halogens or their atoms, had a stage for which no path to a stable product was found, and the other five were off by 0.8 eV on average (about 80%). RPBE has no dispersion term, so can put a state that dispersion binds, as it does a large adsorbed molecule, far too high. The methods' agreement is therefore also counted without it. A value “on a cluster” is a hybrid's on the slab, corrected to the named method on a cluster that is cut from it, and so isn't independent of that hybrid's."}], "members": [{"member": "0, (*Ge)₂(*SiF)GeF, bond to *Ge (a back bond)", "note": "Its own record lists a doubt.", "r²SCAN+rVV10": 1.11, "HSE06-D3(BJ)": 1.38, "rev-vdW-DF2": 1.11, "RPBE": 1.51, "ωB97M-V": 1.34}, {"member": "0, (*Ge)₂(*SiF)GeF, bond to *SiF (a dimer bond)", "note": "Its own record lists a doubt.", "r²SCAN+rVV10": 1.11, "HSE06-D3(BJ)": 1.25, "rev-vdW-DF2": 1.05, "RPBE": 1.43, "ωB97M-V": 1.29}, {"member": "1, (*Ge)₂GeF₂, bond to *Ge (a back bond)", "note": "Its own record lists a doubt.", "r²SCAN+rVV10": 1.29, "CCSD(T) on a cluster": 1.72, "HSE06-D3(BJ)": 1.54, "rev-vdW-DF2": 1.3, "RPBE": 1.58, "ωB97M-V": 1.58}, {"member": "2, (*Ge)GeF₃, bond to *Ge (a back bond)", "note": "Its own record lists a doubt. Earlier steps left its group in a pit, and the value includes the relief of any strain there.", "r²SCAN+rVV10": 1.44, "HSE06-D3(BJ)": 1.73, "rev-vdW-DF2": 1.58, "RPBE": 2.0, "ωB97M-V": 1.78}], "agreement": {"margin": 0.03, "all methods but RPBE and CCSD(T) on a cluster": {"on_each_member's_sign": {"agree": 4, "disagree": 0}, "on_each_pair's_order": {"agree": 5, "disagree": 0, "too_close_to_tell": 1}}, "all methods": {"on_each_member's_sign": {"agree": 4, "disagree": 0}, "on_each_pair's_order": {"agree": 5, "disagree": 0, "too_close_to_tell": 1}}, "HSE06-D3(BJ) against r²SCAN+rVV10": {"on_each_member's_sign": {"agree": 4, "disagree": 0}, "on_each_pair's_order": {"agree": 5, "disagree": 0, "too_close_to_tell": 1}, "mean_difference": 0.237, "mean_absolute_difference_as_percent_of_the_mean_size": 19.2, "mean_absolute_difference_in_changes_between_members_as_percent_of_their_mean_size": 40.2}, "rev-vdW-DF2 against r²SCAN+rVV10": {"on_each_member's_sign": {"agree": 4, "disagree": 0}, "on_each_pair's_order": {"agree": 5, "disagree": 0, "too_close_to_tell": 1}, "mean_difference": 0.0225, "mean_absolute_difference_as_percent_of_the_mean_size": 4.2, "mean_absolute_difference_in_changes_between_members_as_percent_of_their_mean_size": 52.1}, "ωB97M-V against r²SCAN+rVV10": {"on_each_member's_sign": {"agree": 4, "disagree": 0}, "on_each_pair's_order": {"agree": 5, "disagree": 0, "too_close_to_tell": 1}, "mean_difference": 0.26, "mean_absolute_difference_as_percent_of_the_mean_size": 21.0, "mean_absolute_difference_in_changes_between_members_as_percent_of_their_mean_size": 46.2}, "RPBE against r²SCAN+rVV10": {"on_each_member's_sign": {"agree": 4, "disagree": 0}, "on_each_pair's_order": {"agree": 5, "disagree": 0, "too_close_to_tell": 1}, "mean_difference": 0.392, "mean_absolute_difference_as_percent_of_the_mean_size": 31.7, "mean_absolute_difference_in_changes_between_members_as_percent_of_their_mean_size": 76.1}}}, {"quantity": "the adsorption energy, in eV", "methods_and_checks": [{"for": ["0, (*Ge)₂(*SiF)GeF, bond to *Ge (a back bond)", "0, (*Ge)₂(*SiF)GeF, bond to *SiF (a dimer bond)", "2, (*Ge)GeF₃, bond to *Ge (a back bond)"], "about": "Plane-wave PAW DFT on slabs in the DFT code, with no zero-point terms. A learned potential proposed the structures, r²SCAN+rVV10 converged them, and any other method is a single point on those. Where 17 saddles from the same search were set against experiments, mostly for small molecules on silicon and metals, r²SCAN+rVV10's energy from the gas was off by 0.38 eV on average (70% of their mean size), and too low in 16. Against seven measured activation energies of eliminations from silanes, halodisilanes and germanes in the gas, r²SCAN+rVV10 with zero-point terms was off by 0.18 eV on average (8%), and missed our mark on the changes between like reactions (0.28 eV off, or about 100% of their mean size). On those molecules ωB97M-V (7%) and CCSD(T) (5%) met our marks. The highest step of one atom's removal didn't predict the measured activation energies of eight whole etches of Si and SiO₂, and missed our mark. Three of those, all by halogens or their atoms, had a stage for which no path to a stable product was found, and the other five were off by 0.8 eV on average (about 80%). RPBE has no dispersion term, so can put a state that dispersion binds, as it does a large adsorbed molecule, far too high. The methods' agreement is therefore also counted without it."}, {"for": ["1, (*Ge)₂GeF₂, bond to *Ge (a back bond)"], "about": "Plane-wave PAW DFT on slabs in the DFT code, with no zero-point terms. A learned potential proposed the structures, r²SCAN+rVV10 converged them, and any other method is a single point on those. Where 17 saddles from the same search were set against experiments, mostly for small molecules on silicon and metals, r²SCAN+rVV10's energy from the gas was off by 0.38 eV on average (70% of their mean size), and too low in 16. Against seven measured activation energies of eliminations from silanes, halodisilanes and germanes in the gas, r²SCAN+rVV10 with zero-point terms was off by 0.18 eV on average (8%), and missed our mark on the changes between like reactions (0.28 eV off, or about 100% of their mean size). On those molecules ωB97M-V (7%) and CCSD(T) (5%) met our marks. The highest step of one atom's removal didn't predict the measured activation energies of eight whole etches of Si and SiO₂, and missed our mark. Three of those, all by halogens or their atoms, had a stage for which no path to a stable product was found, and the other five were off by 0.8 eV on average (about 80%). RPBE has no dispersion term, so can put a state that dispersion binds, as it does a large adsorbed molecule, far too high. The methods' agreement is therefore also counted without it. A value “on a cluster” is a hybrid's on the slab, corrected to the named method on a cluster that is cut from it, and so isn't independent of that hybrid's."}], "members": [{"member": "0, (*Ge)₂(*SiF)GeF, bond to *Ge (a back bond)", "note": "Its own record lists a doubt.", "r²SCAN+rVV10": -0.58, "HSE06-D3(BJ)": -0.47, "rev-vdW-DF2": -0.49, "RPBE": -0.13, "ωB97M-V": -0.56}, {"member": "0, (*Ge)₂(*SiF)GeF, bond to *SiF (a dimer bond)", "note": "Its own record lists a doubt.", "r²SCAN+rVV10": -0.58, "HSE06-D3(BJ)": -0.47, "rev-vdW-DF2": -0.49, "RPBE": -0.13, "ωB97M-V": -0.56}, {"member": "1, (*Ge)₂GeF₂, bond to *Ge (a back bond)", "note": "Its own record lists a doubt.", "r²SCAN+rVV10": -0.56, "CCSD(T) on a cluster": -0.5, "HSE06-D3(BJ)": -0.43, "rev-vdW-DF2": -0.46, "RPBE": -0.05, "ωB97M-V": -0.55}, {"member": "2, (*Ge)GeF₃, bond to *Ge (a back bond)", "note": "Its own record lists a doubt. Earlier steps left its group in a pit, and the value includes the relief of any strain there.", "r²SCAN+rVV10": -0.5, "HSE06-D3(BJ)": -0.36, "rev-vdW-DF2": -0.39, "RPBE": -0.02, "ωB97M-V": -0.45}], "agreement": {"margin": 0.03, "all methods but RPBE and CCSD(T) on a cluster": {"on_each_member's_sign": {"agree": 4, "disagree": 0}, "on_each_pair's_order": {"agree": 3, "disagree": 0, "too_close_to_tell": 3}}, "all methods": {"on_each_member's_sign": {"agree": 3, "disagree": 0, "too_close_to_tell": 1}, "on_each_pair's_order": {"agree": 2, "disagree": 0, "too_close_to_tell": 4}}, "HSE06-D3(BJ) against r²SCAN+rVV10": {"on_each_member's_sign": {"agree": 4, "disagree": 0}, "on_each_pair's_order": {"agree": 3, "disagree": 0, "too_close_to_tell": 3}, "mean_difference": 0.123, "mean_absolute_difference_as_percent_of_the_mean_size": 22.1, "mean_absolute_difference_in_changes_between_members_as_percent_of_their_mean_size": 42.3}, "rev-vdW-DF2 against r²SCAN+rVV10": {"on_each_member's_sign": {"agree": 4, "disagree": 0}, "on_each_pair's_order": {"agree": 3, "disagree": 0, "too_close_to_tell": 3}, "mean_difference": 0.0975, "mean_absolute_difference_as_percent_of_the_mean_size": 17.6, "mean_absolute_difference_in_changes_between_members_as_percent_of_their_mean_size": 26.9}, "ωB97M-V against r²SCAN+rVV10": {"on_each_member's_sign": {"agree": 4, "disagree": 0}, "on_each_pair's_order": {"agree": 3, "disagree": 0, "too_close_to_tell": 3}, "mean_difference": 0.025, "mean_absolute_difference_as_percent_of_the_mean_size": 4.5, "mean_absolute_difference_in_changes_between_members_as_percent_of_their_mean_size": 46.2}, "RPBE against r²SCAN+rVV10": {"on_each_member's_sign": {"agree": 3, "disagree": 0, "too_close_to_tell": 1}, "on_each_pair's_order": {"agree": 2, "disagree": 0, "too_close_to_tell": 4}, "mean_difference": 0.472, "mean_absolute_difference_as_percent_of_the_mean_size": 85.1, "mean_absolute_difference_in_changes_between_members_as_percent_of_their_mean_size": 80.8}}}, {"quantity": "the reaction energy, in eV", "methods_and_checks": [{"for": ["0, (*Ge)₂(*SiF)GeF, bond to *Ge (a back bond)", "0, (*Ge)₂(*SiF)GeF, bond to *SiF (a dimer bond)", "2, (*Ge)GeF₃, bond to *Ge (a back bond)"], "about": "Plane-wave PAW DFT on slabs in the DFT code, with no zero-point terms. A learned potential proposed the structures, r²SCAN+rVV10 converged them, and any other method is a single point on those. Where 17 saddles from the same search were set against experiments, mostly for small molecules on silicon and metals, r²SCAN+rVV10's energy from the gas was off by 0.38 eV on average (70% of their mean size), and too low in 16. Against seven measured activation energies of eliminations from silanes, halodisilanes and germanes in the gas, r²SCAN+rVV10 with zero-point terms was off by 0.18 eV on average (8%), and missed our mark on the changes between like reactions (0.28 eV off, or about 100% of their mean size). On those molecules ωB97M-V (7%) and CCSD(T) (5%) met our marks. The highest step of one atom's removal didn't predict the measured activation energies of eight whole etches of Si and SiO₂, and missed our mark. Three of those, all by halogens or their atoms, had a stage for which no path to a stable product was found, and the other five were off by 0.8 eV on average (about 80%). RPBE has no dispersion term, so can put a state that dispersion binds, as it does a large adsorbed molecule, far too high. The methods' agreement is therefore also counted without it."}, {"for": ["1, (*Ge)₂GeF₂, bond to *Ge (a back bond)"], "about": "Plane-wave PAW DFT on slabs in the DFT code, with no zero-point terms. A learned potential proposed the structures, r²SCAN+rVV10 converged them, and any other method is a single point on those. Where 17 saddles from the same search were set against experiments, mostly for small molecules on silicon and metals, r²SCAN+rVV10's energy from the gas was off by 0.38 eV on average (70% of their mean size), and too low in 16. Against seven measured activation energies of eliminations from silanes, halodisilanes and germanes in the gas, r²SCAN+rVV10 with zero-point terms was off by 0.18 eV on average (8%), and missed our mark on the changes between like reactions (0.28 eV off, or about 100% of their mean size). On those molecules ωB97M-V (7%) and CCSD(T) (5%) met our marks. The highest step of one atom's removal didn't predict the measured activation energies of eight whole etches of Si and SiO₂, and missed our mark. Three of those, all by halogens or their atoms, had a stage for which no path to a stable product was found, and the other five were off by 0.8 eV on average (about 80%). RPBE has no dispersion term, so can put a state that dispersion binds, as it does a large adsorbed molecule, far too high. The methods' agreement is therefore also counted without it. A value “on a cluster” is a hybrid's on the slab, corrected to the named method on a cluster that is cut from it, and so isn't independent of that hybrid's."}], "members": [{"member": "0, (*Ge)₂(*SiF)GeF, bond to *Ge (a back bond)", "note": "Its own record lists a doubt.", "r²SCAN+rVV10": 0.02, "HSE06-D3(BJ)": 0.3, "rev-vdW-DF2": 0.14, "RPBE": 0.49, "ωB97M-V": 0.1}, {"member": "0, (*Ge)₂(*SiF)GeF, bond to *SiF (a dimer bond)", "note": "Its own record lists a doubt.", "r²SCAN+rVV10": -0.91, "HSE06-D3(BJ)": -0.64, "rev-vdW-DF2": -0.72, "RPBE": -0.21, "ωB97M-V": -0.93}, {"member": "1, (*Ge)₂GeF₂, bond to *Ge (a back bond)", "note": "Its own record lists a doubt.", "r²SCAN+rVV10": -0.11, "CCSD(T) on a cluster": 0.01, "HSE06-D3(BJ)": 0.13, "rev-vdW-DF2": 0.03, "RPBE": 0.34, "ωB97M-V": -0.07}, {"member": "2, (*Ge)GeF₃, bond to *Ge (a back bond)", "note": "Its own record lists a doubt. Earlier steps left its group in a pit, and the value includes the relief of any strain there.", "r²SCAN+rVV10": 0.44, "HSE06-D3(BJ)": 0.4, "rev-vdW-DF2": 0.44, "RPBE": -0.38, "ωB97M-V": 0.47}], "agreement": {"margin": 0.03, "all methods but RPBE and CCSD(T) on a cluster": {"on_each_member's_sign": {"agree": 2, "disagree": 1, "too_close_to_tell": 1}, "on_each_pair's_order": {"agree": 6, "disagree": 0}}, "all methods": {"on_each_member's_sign": {"agree": 1, "disagree": 2, "too_close_to_tell": 1}, "on_each_pair's_order": {"agree": 3, "disagree": 3}}, "HSE06-D3(BJ) against r²SCAN+rVV10": {"on_each_member's_sign": {"agree": 2, "disagree": 1, "too_close_to_tell": 1}, "on_each_pair's_order": {"agree": 6, "disagree": 0}, "mean_difference": 0.188, "mean_absolute_difference_as_percent_of_the_mean_size": 56.1, "mean_absolute_difference_in_changes_between_members_as_percent_of_their_mean_size": 23.7}, "rev-vdW-DF2 against r²SCAN+rVV10": {"on_each_member's_sign": {"agree": 2, "disagree": 0, "too_close_to_tell": 2}, "on_each_pair's_order": {"agree": 6, "disagree": 0}, "mean_difference": 0.113, "mean_absolute_difference_as_percent_of_the_mean_size": 30.4, "mean_absolute_difference_in_changes_between_members_as_percent_of_their_mean_size": 14.1}, "ωB97M-V against r²SCAN+rVV10": {"on_each_member's_sign": {"agree": 3, "disagree": 0, "too_close_to_tell": 1}, "on_each_pair's_order": {"agree": 6, "disagree": 0}, "mean_difference": 0.0325, "mean_absolute_difference_as_percent_of_the_mean_size": 11.5, "mean_absolute_difference_in_changes_between_members_as_percent_of_their_mean_size": 7.4}, "RPBE against r²SCAN+rVV10": {"on_each_member's_sign": {"agree": 1, "disagree": 2, "too_close_to_tell": 1}, "on_each_pair's_order": {"agree": 3, "disagree": 3}, "mean_difference": 0.2, "mean_absolute_difference_as_percent_of_the_mean_size": 164.9, "mean_absolute_difference_in_changes_between_members_as_percent_of_their_mean_size": 109.6}}}]}